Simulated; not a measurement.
{"formula": "Cs3Li2PuCl9", "space_group": "P-3m1", "property": "magnetic ground state among collinear orders", "method": {"name": "r²SCAN+rVV10", "program": "dft", "known_error": "On compounds of Ce, Yb and the actinides in our tests, it told rightly whether a magnet has a net moment or is an antiferromagnet in 29 of 41, and gave moments to 30 of 43 that have no magnetic order."}, "notes": ["The moments are spins alone, and a site's is that within a sphere whose radius is about 0.4 of its atom's shortest bond.", "The values with spin–orbit coupling rest on a further run, with no atom moved and the spins started along c. All the others leave it out. A small change in an actinide's spin doesn't show that the coupling matters little.", "A partly filled 5f shell has several states in r²SCAN, and a calculation can end in one that is up to 0.1 eV per atom above the lowest, with another gap and another ranking of the magnetic orders.", "The moments on plutonium are the spins alone, without the orbital moment, which opposes the spin and is usually as large or larger. The real moments on plutonium, and their order, may be quite different, or they may vanish.", "r²SCAN puts the filled 5f levels of plutonium too high and the empty ones too low, so the real gap may be much wider than r²SCAN's, as it was by 1.5 to 2 eV in our tests of three dioxides."], "caution": "Some of these results are doubtful; see the notes after them.", "structure": {"cell": {"a": 7.316, "c": 9.197}, "sites": [["Cs", "1a", 0, 0, 0], ["Cs", "2d", "1/3", "2/3", 0.306], ["Li", "2d", "1/3", "2/3", 0.895], ["Pu", "1b", 0, 0, 0.5], ["Cl", "3e", 0.5, 0, 0], ["Cl", "6i", 0.1664, 0.8336, 0.6642]], "relaxed_in": "r²SCAN+rVV10", "starting_structure": "a calculated one from the Alexandria database"}, "values": {"magnetic_order": "ferromagnetic", "kind_of_order_is_decided_in_this_method": false, "net_moment_μB_per_formula_unit": 4.0, "magnetisation_T": 0.11, "site_moments_μB": {"Pu": 3.85}, "with_spin_orbit": {"sizes_of_spin_moments_μB": {"Pu": 3.66}, "net_spin_moment_μB_per_formula_unit": 3.84}, "without_it_on_the_same_k_points": {"sizes_of_spin_moments_μB": {"Pu": 3.85}, "net_spin_moment_μB_per_formula_unit": 4.0}, "list_of_orders": [{"order": "spins opposed in 2/3 of the Pu–Pu pairs at 7.32 Å and all at 9.20 Å", "energy_meV_per_magnetic_atom": -0.2}, {"order": "spins opposed in 2/3 of the Pu–Pu pairs at 7.32 Å and none at 9.20 Å", "energy_meV_per_magnetic_atom": -0.2}, {"order": "parallel spins", "energy_meV_per_magnetic_atom": 0}, {"order": "spins opposed in none of the Pu–Pu pairs at 7.32 Å and all at 9.20 Å", "energy_meV_per_magnetic_atom": 0.1}]}, "ground_state": {"method": "r²SCAN+rVV10", "program": "dft", "energy_above_hull_meV_per_atom": 12}, "notes_on_the_results": {"notes": ["By their coarse meshes of k-points, the list's energies can be several meV off.", "The magnetic order is undecided, since the lowest states are too close to rank with confidence. One of them has opposed spins and no net moment, and the values are for another. The spins lie 7.3 Å or more apart and hardly couple, so they would be paramagnetic at all but the lowest temperatures.", "No state is clearly lower than this one, of those found from four collinear starts. The list's distances and energies, per Pu, are from rougher runs with fewer k-points, on the structure relaxed from parallel spins. With the full k-points, and relaxed only where that promised a gain, the best other state lies 0.3 meV per Pu lower. That is so slight that parallel spins are shown by convention."]}}